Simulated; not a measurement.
{"formula": "Cs2UI5Br", "space_group": "Cm", "property": "orbital make-up of the electronic states", "method": {"name": "r²SCAN+U (U = 1 eV on uranium), with Löwdin's projections of the states", "program": "dft", "known_error": "We haven't tested it with a U on an f shell, and without a U another choice of orbitals often changes a share by 10 to 60% of itself, and typically moves a centre by 0.1 eV, or by 0.3 for an early metal's d and 0.7 for a metal's p."}, "notes": ["The DFT code projects the states on free atoms' orbitals, made orthogonal by Löwdin's method, and our own script averages over energy, so counts and shares are approximate.", "A shell's centre is the mean energy of the middle 80% of its filled states, over all its element's atoms, and its marks are the means around their 10% and 90% points. Its count includes its share of the bonds, so a formally empty shell has one too.", "Energies are from the valence-band top, and states are counted down to −12 eV, or −17 for Cs 5p, U 6d, I 5p and Br 4p. A shell may have gaps between its marks, so its centre is a mean and needn't be a level. Weight in a distant band can pull a mark far out, and the centre too.", "The U lowers the filled states of the shell that it acts on and raises the empty ones, so these figures depend on its size.", "In reality the 5f states of U are much changed by spin–orbit coupling and by correlation, which are left out, so their figures are only a rough guide.", "The shares of the highest filled and the lowest empty state are means over any states that are degenerate with them. Those within 0.3 eV can differ, since a flatter band nearby can outweigh that state.", "The rest of the states lies in shells that aren't named, such as most elements' outer s, or in no orbital, as between the atoms. Most metals' empty p shells aren't projected on, so their neighbours' counts and shares take in part of that weight.", "The empty d shell of Cs isn't projected on, so the other atoms' shares take in part of that weight.", "The d shell of U is wide enough to take in part of the neighbours' states, so its weight in the filled states can be too high.", "These states are calculated without spin–orbit coupling, which would split Br 4p, Cs 5p and I 5p.", "The remaining notes are on the crystal's structure and ground state.", "The ground state's moments on uranium are the spins alone, without the orbital moments that spin–orbit coupling brings. The real moments on uranium, and their order, may be quite different, or they may vanish.", "In our tests on UO₂, CeO₂ and CeF₃, the gap in r²SCAN+U was about 1 to 3 eV too narrow (against the measured gaps in Chen and Kaltsoyannis, J. Phys. Chem. C 126, 11426, 2022; Lukens et al., Chemical Science, 2023; and Itoh et al., Journal of Luminescence, 2009).", "With spin–orbit coupling a gap in r²SCAN+U is usually too narrow, so it needn't be nearer the real one than the gap without.", "r²SCAN+U can choose the wrong magnetic order, or give one to a crystal that really has none."], "caution": "The crystal's structure or ground state is in some doubt; see the notes after the results.", "structure": {"cell": {"a": 14.432, "b": 8.511, "c": 8.709, "beta": 126.74}, "sites": [["Cs", "2a", 0, 0, 0], ["Cs", "2a", 0.4969, 0, 0.4683], ["U", "2a", 0.2453, 0, 0.7228], ["I", "2a", 0.5033, 0, 0.0196], ["I", "4b", 0.2285, 0.2487, 0.9547], ["I", "4b", 0.2699, 0.2502, 0.5012], ["Br", "2a", 0.0089, 0, 0.4457]], "relaxed_in": "r²SCAN+U (U = 1 eV on uranium)", "starting_structure": "a calculated one from the Alexandria database"}, "values": {"filled_shells": {"Cs 5p": {"electrons_per_atom": 6.0, "centre_eV": -7.57, "lower_mark_eV": -7.6, "upper_mark_eV": -7.5}, "U 6d": {"electrons_per_atom": 2.4, "centre_eV": null, "lower_mark_eV": null, "upper_mark_eV": -1.4}, "U 5f": {"electrons_per_atom": 2.8, "centre_eV": -0.66, "lower_mark_eV": -1.5, "upper_mark_eV": -0.1}, "I 5p": {"electrons_per_atom": 5.4, "centre_eV": -1.27, "lower_mark_eV": -2.3, "upper_mark_eV": -0.4}, "Br 4p": {"electrons_per_atom": 5.4, "centre_eV": -2.05, "lower_mark_eV": -2.9, "upper_mark_eV": -1.0}}, "shares_within_0.3_eV_of_the_valence_band_top_percent": {"I 5p": 51, "U 5f": 45, "Br 4p": 2, "the rest": 1}, "shares_within_0.3_eV_of_the_conduction_band_bottom_percent": {"U 5f": 82, "I 5p": 13, "Br 4p": 3, "the rest": 2}, "shares_of_the_highest_filled_state_percent": {"U 5f": 49, "I 5p": 48, "Br 4p": 2, "the rest": 1}, "shares_of_the_lowest_empty_state_percent": {"U 5f": 86, "I 5p": 10, "Br 4p": 2, "the rest": 2}}, "ground_state": {"method": "r²SCAN+U", "program": "dft", "energy_above_hull_meV_per_atom": 1, "magnetic_order": "antiferromagnetic", "kind_of_order_is_decided_in_this_method": false}, "notes_on_the_results": {"notes": ["Part of U 6d lies far down, among the s bands, which pull its lower mark down to −11.7 eV, and can pull its centre too, which comes out at −3.18 eV, so neither is given as a value.", "The highest energy at which Cs 5p holds most of the states is −7.53 eV, and the next band begins 4.35 eV above that.", "The remaining notes are on the crystal's structure and ground state.", "The crystal's relaxation began in space group I4mm with 9 atoms in the primitive cell, and didn't keep that symmetry.", "The magnetic order is undecided, since the lowest states are too close to rank with confidence. The spins lie 8.4 Å or more apart and hardly couple, so they would be paramagnetic at all but the lowest temperatures.", "The gap depends on the order: in r²SCAN+U and on the same k-points, another state, with a net moment of 2.0 μB per formula unit, has a gap that is 0.14 eV narrower.", "The electrons with a U may settle in several states, and this is the lowest that a search found in this cell. An order of f orbitals can distort a crystal far more here than it really does."]}, "run_times": {"this_property": ["r²SCAN+U single point with density of states (18 atoms, 3×3×3 k-mesh, 245-point k-mesh for the density of states, spin-polarised): 5.2 min on 16 vCPUs (Intel Xeon)."]}}